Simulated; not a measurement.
{"material": "amorphous Zr₀.₈Mg₀.₂O₁.₈ on GaN", "family": "amorphous insulators on GaN and silicon carbide", "design": {"channel": "GaN", "host": "Zr", "guest": "Mg", "share": 0.2, "nitrogen": 0}, "what": "one periodic stack of amorphous Zr₀.₈Mg₀.₂O₁.₈ and GaN(0001), with two interfaces", "formula": "Ga120Mg8Zr32H18N120O81", "method": "Quenched from the melt with the learned potential PET-MAD, and partly relaxed in r²SCAN with the channel's inner planes held. The barriers use this stack's line-up, HSE06 edges for the channel, and dielectric-dependent PBE0 edges for the vibrating glass. The channel is two mirrored halves, whose backs are capped with hydrogen and face each other across a gap.", "check_against_measurements": {"summary": "Barriers for holes were compared with 18 photoemission values from three groups, mostly of simple oxides on GaN. A change of insulator within one group's values was 0.63 eV off, against 1.03 eV for predicting no change, but among the metal oxides alone it was hardly better than predicting no change. Barriers for electrons failed the same check (1.6 eV off, no better than no change), and oxynitrides, the interface's own dipole and the other properties are unchecked.", "properties": {"barrier for holes": {"bar": "missed, with an error in a change of 0.63 eV, where 0.5 was allowed and predicting no change gives 1.03", "least_change_taken_as_resolved": "0.65 eV"}}, "failed": {"barrier for electrons": "an error in a change of 1.63 eV, against a bar of 0.50 and 1.60 for predicting no change"}}, "known_limit": "Against 12 measured cases on GaN and SiC, ten of this method's conduction edges were within about 0.8 eV, as often high as low. MgO's was about 3 eV too low, and that of an oxide of Al and Ti 1.5 eV too high. So a change in the barrier for electrons between insulators was no better than predicting none.", "caveats": ["By our own rule, a cell is partly crystallised if its cations' strongest Bragg peak is over half a perfect crystal's. Glassy ones have 0.15 to 0.4 of it, and some lie between.", "The hybrid's gaps of these glasses can miss those of real films by about 2 eV either way. Silica's is 9.9 eV against a measured 8.9 (Afanas'ev and Stesmans, 2000), and MgO's barriers on GaN are 2.3 eV for holes and 0.1 for electrons, against a measured 1.2 and 2.8 (Supardan and colleagues, 2019)."], "against_photoemission": "This very pair wasn't compared. In the check's ZrO₂ on GaN, the insulator's conduction edge over the channel's valence edge is 0.32 eV below one group's measured value, and the barrier for holes is 0.75 eV above one group's measured value. This design may miss by another amount.", "quench_ps": 13.8, "partly_crystallised": false, "strongest_bragg_peak_of_the_cations": 0.266, "barriers_ev": {"electrons": 1.581, "holes": 1.143}, "r2scan_gap_at_one_k_point_ev": 2.419, "largest_force_left_ev_angstrom": 0.091, "structure_from_learned_potential": {"lattice_angstrom": [[9.567, 5.524, 0.0], [-9.567, 5.524, 0.0], [0.0, 0.0, 46.854]], "sites_fractional": [["Ga", 0.9988, 0.5015, 0.5996], ["Ga", 0.1637, 0.8344, 0.5998], ["Ga", 0.9993, 0.0024, 0.6], ["Ga", 0.1689, 0.3326, 0.6006], ["Ga", 0.3314, 0.6651, 0.5986], ["Ga", 0.3333, 0.1714, 0.5953], ["Ga", 0.5006, 0.5029, 0.5963], ["Ga", 0.6654, 0.8365, 0.5979], ["Ga", 0.5008, 0.0008, 0.596], ["Ga", 0.6668, 0.3354, 0.599], ["Ga", 0.8321, 0.6695, 0.6001], ["Ga", 0.8292, 0.1654, 0.6004], ["N", 0.1645, 0.669, 0.5857], ["N", 0.3308, 0.9999, 0.5851], ["N", 0.1643, 0.1678, 0.5846], ["N", 0.3309, 0.4981, 0.5846], ["N", 0.4969, 0.8317, 0.5845], ["N", 0.5027, 0.3366, 0.584], ["N", 0.6681, 0.6706, 0.5848], ["N", 0.8325, 0.0023, 0.5853], ["N", 0.6673, 0.1685, 0.5847], ["N", 0.8341, 0.504, 0.5856], ["N", 0.9991, 0.8356, 0.586], ["N", 0.9999, 0.3333, 0.5871], ["Ga", 0.1661, 0.667, 0.5438], ["Ga", 0.3323, 0.9991, 0.5431], ["Ga", 0.1654, 0.167, 0.5432], ["Ga", 0.3323, 0.4992, 0.5432], ["Ga", 0.4995, 0.8324, 0.543], ["Ga", 0.5013, 0.3341, 0.5427], ["Ga", 0.6677, 0.6676, 0.5433], ["Ga", 0.8336, 0.0007, 0.5437], ["Ga", 0.6678, 0.1676, 0.5433], ["Ga", 0.8338, 0.501, 0.5439], ["Ga", 0.9998, 0.8337, 0.5441], ["Ga", 0.0001, 0.3332, 0.5445], ["N", 0.0, 0.5, 0.5297], ["N", 0.1667, 0.8333, 0.5297], ["N", 0.0, 0.0, 0.5297], ["N", 0.1667, 0.3333, 0.5297], ["N", 0.3333, 0.6667, 0.5297], ["N", 0.3333, 0.1667, 0.5297], ["N", 0.5, 0.5, 0.5297], ["N", 0.6667, 0.8333, 0.5297], ["N", 0.5, 0.0, 0.5297], ["N", 0.6667, 0.3333, 0.5297], ["N", 0.8333, 0.6667, 0.5297], ["N", 0.8333, 0.1667, 0.5297], ["Ga", 0.0, 0.5, 0.488], ["Ga", 0.1667, 0.8333, 0.488], ["Ga", 0.0, 0.0, 0.488], ["Ga", 0.1667, 0.3333, 0.488], ["Ga", 0.3333, 0.6667, 0.488], ["Ga", 0.3333, 0.1667, 0.488], ["Ga", 0.5, 0.5, 0.488], ["Ga", 0.6667, 0.8333, 0.488], ["Ga", 0.5, 0.0, 0.488], ["Ga", 0.6667, 0.3333, 0.488], ["Ga", 0.8333, 0.6667, 0.488], ["Ga", 0.8333, 0.1667, 0.488], ["N", 0.1667, 0.6667, 0.4743], ["N", 0.3333, 1.0, 0.4743], ["N", 0.1667, 0.1667, 0.4743], ["N", 0.3333, 0.5, 0.4743], ["N", 0.5, 0.8333, 0.4743], ["N", 0.5, 0.3333, 0.4743], ["N", 0.6667, 0.6667, 0.4743], ["N", 0.8333, 1.0, 0.4743], ["N", 0.6667, 0.1667, 0.4743], ["N", 0.8333, 0.5, 0.4743], ["N", 0.0, 0.8333, 0.4743], ["N", 1.0, 0.3333, 0.4743], ["Ga", 0.1667, 0.6667, 0.4325], ["Ga", 0.3333, 1.0, 0.4325], ["Ga", 0.1667, 0.1667, 0.4325], ["Ga", 0.3333, 0.5, 0.4325], ["Ga", 0.5, 0.8333, 0.4325], ["Ga", 0.5, 0.3333, 0.4325], ["Ga", 0.6667, 0.6667, 0.4325], ["Ga", 0.8333, 1.0, 0.4325], ["Ga", 0.6667, 0.1667, 0.4325], ["Ga", 0.8333, 0.5, 0.4325], ["Ga", 0.0, 0.8333, 0.4325], ["Ga", 1.0, 0.3333, 0.4325], ["N", 0.0, 0.5, 0.4189], ["N", 0.1667, 0.8333, 0.4189], ["N", 0.0, 0.0, 0.4189], ["N", 0.1667, 0.3333, 0.4189], ["N", 0.3333, 0.6667, 0.4189], ["N", 0.3333, 0.1667, 0.4189], ["N", 0.5, 0.5, 0.4189], ["N", 0.6667, 0.8333, 0.4189], ["N", 0.5, 0.0, 0.4189], ["N", 0.6667, 0.3333, 0.4189], ["N", 0.8333, 0.6667, 0.4189], ["N", 0.8333, 0.1667, 0.4189], ["Ga", 0.0, 0.5, 0.3771], ["Ga", 0.1667, 0.8333, 0.3771], ["Ga", 0.0, 0.0, 0.3771], ["Ga", 0.1667, 0.3333, 0.3771], ["Ga", 0.3333, 0.6667, 0.3771], ["Ga", 0.3333, 0.1667, 0.3771], ["Ga", 0.5, 0.5, 0.3771], ["Ga", 0.6667, 0.8333, 0.3771], ["Ga", 0.5, 0.0, 0.3771], ["Ga", 0.6667, 0.3333, 0.3771], ["Ga", 0.8333, 0.6667, 0.3771], ["Ga", 0.8333, 0.1667, 0.3771], ["N", 0.1667, 0.6667, 0.3634], ["N", 0.3333, 1.0, 0.3634], ["N", 0.1667, 0.1667, 0.3634], ["N", 0.3333, 0.5, 0.3634], ["N", 0.5, 0.8333, 0.3634], ["N", 0.5, 0.3333, 0.3634], ["N", 0.6667, 0.6667, 0.3634], ["N", 0.8333, 1.0, 0.3634], ["N", 0.6667, 0.1667, 0.3634], ["N", 0.8333, 0.5, 0.3634], ["N", 0.0, 0.8333, 0.3634], ["N", 1.0, 0.3333, 0.3634], ["H", 0.3333, 1.0, 0.3417], ["H", 0.1667, 0.1667, 0.3417], ["H", 0.3333, 0.5, 0.3417], ["H", 0.5, 0.8333, 0.3417], ["H", 0.6667, 0.6667, 0.3417], ["H", 0.6667, 0.1667, 0.3417], ["H", 0.8333, 0.5, 0.3417], ["H", 0.0, 0.8333, 0.3417], ["H", 1.0, 0.3333, 0.3417], ["Ga", 0.0022, 0.5054, 0.0042], ["Ga", 0.174, 0.8359, 0.0001], ["Ga", 0.0069, 0.0025, 0.9981], ["Ga", 0.1634, 0.3325, 0.9985], ["Ga", 0.3344, 0.6662, 0.9981], ["Ga", 0.3341, 0.1723, 0.9996], ["Ga", 0.5071, 0.5063, 0.0001], ["Ga", 0.6712, 0.8359, 0.9986], ["Ga", 0.5004, 0.9982, 0.0016], ["Ga", 0.6661, 0.3323, 0.0009], ["Ga", 0.8344, 0.6674, 0.0032], ["Ga", 0.8363, 0.171, 0.0003], ["N", 0.1731, 0.6709, 0.0147], ["N", 0.3359, 0.0053, 0.0131], ["N", 0.1678, 0.1703, 0.0137], ["N", 0.3341, 0.4989, 0.0116], ["N", 0.5024, 0.8316, 0.0132], ["N", 0.5016, 0.3369, 0.0138], ["N", 0.6695, 0.6713, 0.0147], ["N", 0.8388, 0.0039, 0.012], ["N", 0.6673, 0.1656, 0.0141], ["N", 0.8305, 0.4983, 0.0151], ["N", 0.0057, 0.8356, 0.0134], ["N", 0.0014, 0.336, 0.0143], ["Ga", 0.1688, 0.6681, 0.0559], ["Ga", 0.3335, 0.0011, 0.0553], ["Ga", 0.1667, 0.1673, 0.055], ["Ga", 0.3331, 0.4996, 0.0544], ["Ga", 0.5004, 0.8323, 0.055], ["Ga", 0.4999, 0.3338, 0.0554], ["Ga", 0.6664, 0.6673, 0.0559], ["Ga", 0.8343, 0.0002, 0.0545], ["Ga", 0.6671, 0.1666, 0.0557], ["Ga", 0.8323, 0.4993, 0.0564], ["Ga", 0.0016, 0.8347, 0.0553], ["Ga", 0.0006, 0.3329, 0.0558], ["N", 0.0, 0.5, 0.0691], ["N", 0.1667, 0.8333, 0.0691], ["N", 0.0, 0.0, 0.0691], ["N", 0.1667, 0.3333, 0.0691], ["N", 0.3333, 0.6667, 0.0691], ["N", 0.3333, 0.1667, 0.0691], ["N", 0.5, 0.5, 0.0691], ["N", 0.6667, 0.8333, 0.0691], ["N", 0.5, 0.0, 0.0691], ["N", 0.6667, 0.3333, 0.0691], ["N", 0.8333, 0.6667, 0.0691], ["N", 0.8333, 0.1667, 0.0691], ["Ga", 0.0, 0.5, 0.1109], ["Ga", 0.1667, 0.8333, 0.1109], ["Ga", 0.0, 0.0, 0.1109], ["Ga", 0.1667, 0.3333, 0.1109], ["Ga", 0.3333, 0.6667, 0.1109], ["Ga", 0.3333, 0.1667, 0.1109], ["Ga", 0.5, 0.5, 0.1109], ["Ga", 0.6667, 0.8333, 0.1109], ["Ga", 0.5, 0.0, 0.1109], ["Ga", 0.6667, 0.3333, 0.1109], ["Ga", 0.8333, 0.6667, 0.1109], ["Ga", 0.8333, 0.1667, 0.1109], ["N", 0.1667, 0.6667, 0.1245], ["N", 0.3333, 1.0, 0.1245], ["N", 0.1667, 0.1667, 0.1245], ["N", 0.3333, 0.5, 0.1245], ["N", 0.5, 0.8333, 0.1245], ["N", 0.5, 0.3333, 0.1245], ["N", 0.6667, 0.6667, 0.1245], ["N", 0.8333, 1.0, 0.1245], ["N", 0.6667, 0.1667, 0.1245], ["N", 0.8333, 0.5, 0.1245], ["N", 0.0, 0.8333, 0.1245], ["N", 1.0, 0.3333, 0.1245], ["Ga", 0.1667, 0.6667, 0.1663], ["Ga", 0.3333, 1.0, 0.1663], ["Ga", 0.1667, 0.1667, 0.1663], ["Ga", 0.3333, 0.5, 0.1663], ["Ga", 0.5, 0.8333, 0.1663], ["Ga", 0.5, 0.3333, 0.1663], ["Ga", 0.6667, 0.6667, 0.1663], ["Ga", 0.8333, 1.0, 0.1663], ["Ga", 0.6667, 0.1667, 0.1663], ["Ga", 0.8333, 0.5, 0.1663], ["Ga", 0.0, 0.8333, 0.1663], ["Ga", 1.0, 0.3333, 0.1663], ["N", 0.0, 0.5, 0.18], ["N", 0.1667, 0.8333, 0.18], ["N", 0.0, 0.0, 0.18], ["N", 0.1667, 0.3333, 0.18], ["N", 0.3333, 0.6667, 0.18], ["N", 0.3333, 0.1667, 0.18], ["N", 0.5, 0.5, 0.18], ["N", 0.6667, 0.8333, 0.18], ["N", 0.5, 0.0, 0.18], ["N", 0.6667, 0.3333, 0.18], ["N", 0.8333, 0.6667, 0.18], ["N", 0.8333, 0.1667, 0.18], ["Ga", 0.0, 0.5, 0.2217], ["Ga", 0.1667, 0.8333, 0.2217], ["Ga", 0.0, 0.0, 0.2217], ["Ga", 0.1667, 0.3333, 0.2217], ["Ga", 0.3333, 0.6667, 0.2217], ["Ga", 0.3333, 0.1667, 0.2217], ["Ga", 0.5, 0.5, 0.2217], ["Ga", 0.6667, 0.8333, 0.2217], ["Ga", 0.5, 0.0, 0.2217], ["Ga", 0.6667, 0.3333, 0.2217], ["Ga", 0.8333, 0.6667, 0.2217], ["Ga", 0.8333, 0.1667, 0.2217], ["N", 0.1667, 0.6667, 0.2354], ["N", 0.3333, 1.0, 0.2354], ["N", 0.1667, 0.1667, 0.2354], ["N", 0.3333, 0.5, 0.2354], ["N", 0.5, 0.8333, 0.2354], ["N", 0.5, 0.3333, 0.2354], ["N", 0.6667, 0.6667, 0.2354], ["N", 0.8333, 1.0, 0.2354], ["N", 0.6667, 0.1667, 0.2354], ["N", 0.8333, 0.5, 0.2354], ["N", 0.0, 0.8333, 0.2354], ["N", 1.0, 0.3333, 0.2354], ["H", 0.3333, 1.0, 0.2572], ["H", 0.1667, 0.1667, 0.2572], ["H", 0.3333, 0.5, 0.2572], ["H", 0.5, 0.8333, 0.2572], ["H", 0.6667, 0.6667, 0.2572], ["H", 0.6667, 0.1667, 0.2572], ["H", 0.8333, 0.5, 0.2572], ["H", 0.0, 0.8333, 0.2572], ["H", 1.0, 0.3333, 0.2572], ["O", 0.0011, 0.5248, 0.9651], ["O", 0.052, 0.0176, 0.9601], ["O", 0.1883, 0.7604, 0.843], ["Zr", 0.3578, 0.5294, 0.8273], ["Mg", 0.004, 0.7439, 0.7716], ["Zr", 0.4032, 0.0654, 0.8847], ["O", 0.3435, 0.1053, 0.8432], ["O", 0.5304, 0.5255, 0.7425], ["Zr", 0.4952, 0.139, 0.717], ["O", 0.4266, 0.4158, 0.8069], ["O", 0.4341, 0.1883, 0.7574], ["O", 0.6536, 0.1561, 0.6861], ["Zr", 0.0927, 0.5139, 0.7673], ["Mg", 0.178, 0.1075, 0.8582], ["O", 0.2838, 0.97, 0.7265], ["O", 0.8859, 0.335, 0.8489], ["O", 0.6801, 0.3357, 0.6374], ["Zr", 0.3195, 0.9197, 0.8197], ["O", 0.7915, 0.7417, 0.699], ["O", 0.6365, 0.3026, 0.9617], ["O", 0.4031, 0.7083, 0.9009], ["O", 0.0222, 0.9115, 0.8604], ["O", 0.9861, 0.55, 0.913], ["O", 0.9211, 0.5885, 0.861], ["Zr", 0.7023, 0.2609, 0.7695], ["O", 0.8421, 0.5138, 0.6873], ["O", 0.7777, 0.0153, 0.867], ["Mg", 0.5003, 0.3194, 0.8315], ["Mg", 0.9877, 0.6654, 0.661], ["Zr", 0.2754, 0.7826, 0.72], ["O", 0.5095, 0.5084, 0.636], ["O", 0.3433, 0.1815, 0.6348], ["O", 0.1859, 0.9369, 0.7921], ["Zr", 0.9865, 0.3762, 0.9382], ["O", 0.3366, 0.2073, 0.9606], ["O", 0.8282, 0.2033, 0.9607], ["Zr", 0.7822, 0.4306, 0.8851], ["Zr", 0.3421, 0.0165, 0.6557], ["Zr", 0.9657, 0.1386, 0.6659], ["O", 0.6512, 0.8343, 0.6375], ["O", 0.3422, 0.3771, 0.9202], ["O", 0.1184, 0.3129, 0.9592], ["Zr", 0.0094, 0.6976, 0.9402], ["Zr", 0.8722, 0.9229, 0.7223], ["Mg", 0.0751, 0.7767, 0.8746], ["O", 0.4188, 0.9394, 0.6883], ["O", 0.679, 0.5009, 0.9117], ["O", 0.6892, 0.0968, 0.7959], ["O", 0.332, 0.6707, 0.9589], ["O", 0.2227, 0.2396, 0.7546], ["O", 0.4916, 0.9958, 0.6358], ["O", 0.1922, 0.8226, 0.9598], ["O", 0.6181, 0.2962, 0.8619], ["Zr", 0.8029, 0.3343, 0.6672], ["Zr", 0.6044, 0.9516, 0.6689], ["O", 0.2263, 0.5018, 0.7374], ["O", 0.5355, 0.9822, 0.9074], ["Zr", 0.7237, 0.5375, 0.7206], ["O", 0.1643, 0.662, 0.687], ["O", 0.4965, 0.9912, 0.8517], ["O", 0.0059, 0.5931, 0.7979], ["O", 0.7864, 0.9884, 0.6867], ["Zr", 0.3837, 0.3518, 0.6631], ["Zr", 0.4335, 0.5933, 0.7182], ["O", 0.9973, 0.5033, 0.6399], ["Zr", 0.1614, 0.1708, 0.9333], ["Zr", 0.2151, 0.0557, 0.7571], ["Zr", 0.7101, 0.6936, 0.9353], ["Zr", 0.1674, 0.5065, 0.6638], ["O", 0.2026, 0.5172, 0.8572], ["O", 0.0852, 0.209, 0.8505], ["O", 0.4372, 0.7695, 0.7372], ["O", 0.6793, 0.777, 0.897], ["O", 0.8134, 0.2772, 0.9084], ["O", 0.6591, 0.3326, 0.7298], ["Zr", 0.8843, 0.9144, 0.8857], ["Zr", 0.6654, 0.6824, 0.662], ["O", 0.7384, 0.8999, 0.7518], ["O", 0.5556, 0.5281, 0.9608], ["O", 0.5309, 0.7431, 0.6857], ["O", 0.4993, 0.7269, 0.8402], ["O", 0.2543, 0.1181, 0.898], ["Zr", 0.305, 0.4983, 0.8923], ["O", 0.9181, 0.7828, 0.9135], ["O", 0.0973, 0.3677, 0.9041], ["O", 0.9081, 0.3471, 0.7622], ["O", 0.5976, 0.0722, 0.7439], ["O", 0.1825, 0.3286, 0.6412], ["O", 0.9999, 0.0277, 0.6383], ["O", 0.0366, 0.1151, 0.7055], ["O", 0.304, 0.632, 0.6365], ["Zr", 0.5632, 0.8598, 0.8725], ["O", 0.3991, 0.4487, 0.8627], ["O", 0.1656, 0.8511, 0.6409], ["O", 0.8294, 0.6154, 0.7531], ["O", 0.2493, 0.8648, 0.9021], ["O", 0.9822, 0.0938, 0.9065], ["Mg", 0.4229, 0.3612, 0.7673], ["O", 0.8129, 0.1557, 0.6405], ["Zr", 0.5882, 0.9289, 0.7697], ["Zr", 0.5011, 0.3554, 0.936], ["Mg", 0.6787, 0.1924, 0.8332], ["O", 0.2858, 0.4287, 0.6903], ["O", 0.3924, 0.189, 0.6859], ["Zr", 0.6469, 0.15, 0.9376], ["O", 0.9901, 0.3296, 0.6815], ["O", 0.69, 0.824, 0.9599], ["O", 0.1875, 0.5058, 0.8033], ["O", 0.5505, 0.504, 0.6878], ["O", 0.1277, 0.696, 0.7489], ["O", 0.8448, 0.6681, 0.9636], ["O", 0.8299, 0.6836, 0.6398], ["Mg", 0.1487, 0.3026, 0.7233], ["Zr", 0.3644, 0.8239, 0.9333], ["O", 0.635, 0.3043, 0.8043], ["Zr", 0.955, 0.2255, 0.8731], ["Zr", 0.0504, 0.5439, 0.8351], ["O", 0.5277, 0.2086, 0.9139], ["O", 0.4107, 0.8563, 0.7929], ["O", 0.4991, 0.9856, 0.9616], ["O", 0.0134, 0.909, 0.7469]]}, "structure_after_r2scan": {"lattice_angstrom": [[9.567, 5.524, 0.0], [-9.567, 5.524, 0.0], [0.0, 0.0, 46.854]], "sites_fractional": [["Ga", 0.9978, 0.4997, 0.5997], ["Ga", 0.1625, 0.8324, 0.5998], ["Ga", 0.9986, 0.001, 0.5999], ["Ga", 0.1682, 0.3309, 0.6005], ["Ga", 0.3301, 0.6633, 0.5988], ["Ga", 0.3327, 0.1695, 0.5955], ["Ga", 0.4994, 0.5009, 0.5965], ["Ga", 0.6643, 0.8346, 0.5982], ["Ga", 0.5, 0.9993, 0.5963], ["Ga", 0.6662, 0.3338, 0.5992], ["Ga", 0.8309, 0.6679, 0.6], ["Ga", 0.8286, 0.1639, 0.6003], ["N", 0.1636, 0.6673, 0.5857], ["N", 0.3302, 0.9982, 0.5851], ["N", 0.1641, 0.1663, 0.5846], ["N", 0.3305, 0.4968, 0.5846], ["N", 0.4961, 0.8303, 0.5846], ["N", 0.5021, 0.3351, 0.5841], ["N", 0.6668, 0.6688, 0.5849], ["N", 0.8315, 0.0005, 0.5854], ["N", 0.6664, 0.1669, 0.5848], ["N", 0.8333, 0.5024, 0.5856], ["N", 0.9982, 0.8341, 0.586], ["N", 0.9995, 0.3319, 0.587], ["Ga", 0.166, 0.6668, 0.5439], ["Ga", 0.3323, 0.999, 0.5432], ["Ga", 0.1654, 0.1669, 0.5433], ["Ga", 0.3323, 0.4991, 0.5434], ["Ga", 0.4994, 0.8323, 0.5432], ["Ga", 0.5012, 0.334, 0.5429], ["Ga", 0.6675, 0.6674, 0.5434], ["Ga", 0.8334, 0.0005, 0.5438], ["Ga", 0.6676, 0.1674, 0.5434], ["Ga", 0.8337, 0.5008, 0.544], ["Ga", 0.9997, 0.8335, 0.5441], ["Ga", 0.0002, 0.333, 0.5445], ["N", 0.0, 0.5, 0.5297], ["N", 0.1667, 0.8333, 0.5297], ["N", 0.0, 0.0, 0.5297], ["N", 0.1667, 0.3333, 0.5297], ["N", 0.3333, 0.6667, 0.5297], ["N", 0.3333, 0.1667, 0.5297], ["N", 0.5, 0.5, 0.5297], ["N", 0.6667, 0.8333, 0.5297], ["N", 0.5, 0.0, 0.5297], ["N", 0.6667, 0.3333, 0.5297], ["N", 0.8333, 0.6667, 0.5297], ["N", 0.8333, 0.1667, 0.5297], ["Ga", 0.0, 0.5, 0.488], ["Ga", 0.1667, 0.8333, 0.488], ["Ga", 0.0, 0.0, 0.488], ["Ga", 0.1667, 0.3333, 0.488], ["Ga", 0.3333, 0.6667, 0.488], ["Ga", 0.3333, 0.1667, 0.488], ["Ga", 0.5, 0.5, 0.488], ["Ga", 0.6667, 0.8333, 0.488], ["Ga", 0.5, 0.0, 0.488], ["Ga", 0.6667, 0.3333, 0.488], ["Ga", 0.8333, 0.6667, 0.488], ["Ga", 0.8333, 0.1667, 0.488], ["N", 0.1667, 0.6667, 0.4743], ["N", 0.3333, 1.0, 0.4743], ["N", 0.1667, 0.1667, 0.4743], ["N", 0.3333, 0.5, 0.4743], ["N", 0.5, 0.8333, 0.4743], ["N", 0.5, 0.3333, 0.4743], ["N", 0.6667, 0.6667, 0.4743], ["N", 0.8333, 1.0, 0.4743], ["N", 0.6667, 0.1667, 0.4743], ["N", 0.8333, 0.5, 0.4743], ["N", 0.0, 0.8333, 0.4743], ["N", 1.0, 0.3333, 0.4743], ["Ga", 0.1667, 0.6667, 0.4325], ["Ga", 0.3333, 1.0, 0.4325], ["Ga", 0.1667, 0.1667, 0.4325], ["Ga", 0.3333, 0.5, 0.4325], ["Ga", 0.5, 0.8333, 0.4325], ["Ga", 0.5, 0.3333, 0.4325], ["Ga", 0.6667, 0.6667, 0.4325], ["Ga", 0.8333, 1.0, 0.4325], ["Ga", 0.6667, 0.1667, 0.4325], ["Ga", 0.8333, 0.5, 0.4325], ["Ga", 0.0, 0.8333, 0.4325], ["Ga", 1.0, 0.3333, 0.4325], ["N", 0.0, 0.5, 0.4189], ["N", 0.1667, 0.8333, 0.4189], ["N", 0.0, 0.0, 0.4189], ["N", 0.1667, 0.3333, 0.4189], ["N", 0.3333, 0.6667, 0.4189], ["N", 0.3333, 0.1667, 0.4189], ["N", 0.5, 0.5, 0.4189], ["N", 0.6667, 0.8333, 0.4189], ["N", 0.5, 0.0, 0.4189], ["N", 0.6667, 0.3333, 0.4189], ["N", 0.8333, 0.6667, 0.4189], ["N", 0.8333, 0.1667, 0.4189], ["Ga", 0.0, 0.5, 0.3771], ["Ga", 0.1667, 0.8333, 0.3771], ["Ga", 0.0, 0.0, 0.3771], ["Ga", 0.1667, 0.3333, 0.3771], ["Ga", 0.3333, 0.6667, 0.3771], ["Ga", 0.3333, 0.1667, 0.3771], ["Ga", 0.5, 0.5, 0.3771], ["Ga", 0.6667, 0.8333, 0.3771], ["Ga", 0.5, 0.0, 0.3771], ["Ga", 0.6667, 0.3333, 0.3771], ["Ga", 0.8333, 0.6667, 0.3771], ["Ga", 0.8333, 0.1667, 0.3771], ["N", 0.1667, 0.6667, 0.3634], ["N", 0.3333, 1.0, 0.3634], ["N", 0.1667, 0.1667, 0.3634], ["N", 0.3333, 0.5, 0.3634], ["N", 0.5, 0.8333, 0.3634], ["N", 0.5, 0.3333, 0.3634], ["N", 0.6667, 0.6667, 0.3634], ["N", 0.8333, 1.0, 0.3634], ["N", 0.6667, 0.1667, 0.3634], ["N", 0.8333, 0.5, 0.3634], ["N", 0.0, 0.8333, 0.3634], ["N", 1.0, 0.3333, 0.3634], ["H", 0.3333, 1.0, 0.3417], ["H", 0.1667, 0.1667, 0.3417], ["H", 0.3333, 0.5, 0.3417], ["H", 0.5, 0.8333, 0.3417], ["H", 0.6667, 0.6667, 0.3417], ["H", 0.6667, 0.1667, 0.3417], ["H", 0.8333, 0.5, 0.3417], ["H", 0.0, 0.8333, 0.3417], ["H", 1.0, 0.3333, 0.3417], ["Ga", 0.0014, 0.5032, 0.0039], ["Ga", 0.1723, 0.8336, 0.9995], ["Ga", 0.0062, 0.0019, 0.9977], ["Ga", 0.1633, 0.331, 0.9988], ["Ga", 0.3337, 0.6648, 0.9981], ["Ga", 0.3326, 0.17, 0.9993], ["Ga", 0.5068, 0.5041, 0.9998], ["Ga", 0.6707, 0.8334, 0.9984], ["Ga", 0.4994, 0.9959, 0.0015], ["Ga", 0.665, 0.3297, 0.0008], ["Ga", 0.8342, 0.666, 0.0028], ["Ga", 0.8353, 0.1688, 0.0005], ["N", 0.1719, 0.6692, 0.0145], ["N", 0.3345, 0.0029, 0.0129], ["N", 0.1674, 0.1687, 0.0137], ["N", 0.3344, 0.4979, 0.0117], ["N", 0.5022, 0.8297, 0.0132], ["N", 0.5005, 0.3345, 0.0137], ["N", 0.6694, 0.6692, 0.0146], ["N", 0.8378, 0.0018, 0.0121], ["N", 0.6664, 0.1634, 0.0142], ["N", 0.83, 0.4967, 0.0149], ["N", 0.0052, 0.8349, 0.0131], ["N", 0.0007, 0.3343, 0.0145], ["Ga", 0.1686, 0.668, 0.0557], ["Ga", 0.3332, 0.0008, 0.0551], ["Ga", 0.1666, 0.167, 0.055], ["Ga", 0.3332, 0.4996, 0.0544], ["Ga", 0.5004, 0.8321, 0.0549], ["Ga", 0.4997, 0.3335, 0.0552], ["Ga", 0.6665, 0.6672, 0.0557], ["Ga", 0.8342, 0.9999, 0.0544], ["Ga", 0.6668, 0.1663, 0.0557], ["Ga", 0.8321, 0.4992, 0.0562], ["Ga", 0.0016, 0.8347, 0.055], ["Ga", 0.0004, 0.3328, 0.0558], ["N", 0.0, 0.5, 0.0691], ["N", 0.1667, 0.8333, 0.0691], ["N", 0.0, 0.0, 0.0691], ["N", 0.1667, 0.3333, 0.0691], ["N", 0.3333, 0.6667, 0.0691], ["N", 0.3333, 0.1667, 0.0691], ["N", 0.5, 0.5, 0.0691], ["N", 0.6667, 0.8333, 0.0691], ["N", 0.5, 0.0, 0.0691], ["N", 0.6667, 0.3333, 0.0691], ["N", 0.8333, 0.6667, 0.0691], ["N", 0.8333, 0.1667, 0.0691], ["Ga", 0.0, 0.5, 0.1109], ["Ga", 0.1667, 0.8333, 0.1109], ["Ga", 0.0, 0.0, 0.1109], ["Ga", 0.1667, 0.3333, 0.1109], ["Ga", 0.3333, 0.6667, 0.1109], ["Ga", 0.3333, 0.1667, 0.1109], ["Ga", 0.5, 0.5, 0.1109], ["Ga", 0.6667, 0.8333, 0.1109], ["Ga", 0.5, 0.0, 0.1109], ["Ga", 0.6667, 0.3333, 0.1109], ["Ga", 0.8333, 0.6667, 0.1109], ["Ga", 0.8333, 0.1667, 0.1109], ["N", 0.1667, 0.6667, 0.1245], ["N", 0.3333, 1.0, 0.1245], ["N", 0.1667, 0.1667, 0.1245], ["N", 0.3333, 0.5, 0.1245], ["N", 0.5, 0.8333, 0.1245], ["N", 0.5, 0.3333, 0.1245], ["N", 0.6667, 0.6667, 0.1245], ["N", 0.8333, 1.0, 0.1245], ["N", 0.6667, 0.1667, 0.1245], ["N", 0.8333, 0.5, 0.1245], ["N", 0.0, 0.8333, 0.1245], ["N", 1.0, 0.3333, 0.1245], ["Ga", 0.1667, 0.6667, 0.1663], ["Ga", 0.3333, 1.0, 0.1663], ["Ga", 0.1667, 0.1667, 0.1663], ["Ga", 0.3333, 0.5, 0.1663], ["Ga", 0.5, 0.8333, 0.1663], ["Ga", 0.5, 0.3333, 0.1663], ["Ga", 0.6667, 0.6667, 0.1663], ["Ga", 0.8333, 1.0, 0.1663], ["Ga", 0.6667, 0.1667, 0.1663], ["Ga", 0.8333, 0.5, 0.1663], ["Ga", 0.0, 0.8333, 0.1663], ["Ga", 1.0, 0.3333, 0.1663], ["N", 0.0, 0.5, 0.18], ["N", 0.1667, 0.8333, 0.18], ["N", 0.0, 0.0, 0.18], ["N", 0.1667, 0.3333, 0.18], ["N", 0.3333, 0.6667, 0.18], ["N", 0.3333, 0.1667, 0.18], ["N", 0.5, 0.5, 0.18], ["N", 0.6667, 0.8333, 0.18], ["N", 0.5, 0.0, 0.18], ["N", 0.6667, 0.3333, 0.18], ["N", 0.8333, 0.6667, 0.18], ["N", 0.8333, 0.1667, 0.18], ["Ga", 0.0, 0.5, 0.2217], ["Ga", 0.1667, 0.8333, 0.2217], ["Ga", 0.0, 0.0, 0.2217], ["Ga", 0.1667, 0.3333, 0.2217], ["Ga", 0.3333, 0.6667, 0.2217], ["Ga", 0.3333, 0.1667, 0.2217], ["Ga", 0.5, 0.5, 0.2217], ["Ga", 0.6667, 0.8333, 0.2217], ["Ga", 0.5, 0.0, 0.2217], ["Ga", 0.6667, 0.3333, 0.2217], ["Ga", 0.8333, 0.6667, 0.2217], ["Ga", 0.8333, 0.1667, 0.2217], ["N", 0.1667, 0.6667, 0.2354], ["N", 0.3333, 1.0, 0.2354], ["N", 0.1667, 0.1667, 0.2354], ["N", 0.3333, 0.5, 0.2354], ["N", 0.5, 0.8333, 0.2354], ["N", 0.5, 0.3333, 0.2354], ["N", 0.6667, 0.6667, 0.2354], ["N", 0.8333, 1.0, 0.2354], ["N", 0.6667, 0.1667, 0.2354], ["N", 0.8333, 0.5, 0.2354], ["N", 0.0, 0.8333, 0.2354], ["N", 1.0, 0.3333, 0.2354], ["H", 0.3333, 1.0, 0.2572], ["H", 0.1667, 0.1667, 0.2572], ["H", 0.3333, 0.5, 0.2572], ["H", 0.5, 0.8333, 0.2572], ["H", 0.6667, 0.6667, 0.2572], ["H", 0.6667, 0.1667, 0.2572], ["H", 0.8333, 0.5, 0.2572], ["H", 0.0, 0.8333, 0.2572], ["H", 1.0, 0.3333, 0.2572], ["O", 0.9977, 0.5169, 0.9649], ["O", 0.0466, 0.0209, 0.9596], ["O", 0.1818, 0.7471, 0.8429], ["Zr", 0.348, 0.5147, 0.8277], ["Mg", 0.9988, 0.7352, 0.7718], ["Zr", 0.4023, 0.0629, 0.8842], ["O", 0.339, 0.0955, 0.8427], ["O", 0.5257, 0.5179, 0.7427], ["Zr", 0.4909, 0.1314, 0.7171], ["O", 0.419, 0.4046, 0.8071], ["O", 0.4304, 0.1813, 0.7575], ["O", 0.6499, 0.1489, 0.6861], ["Zr", 0.0859, 0.5045, 0.7675], ["Mg", 0.1739, 0.1003, 0.8576], ["O", 0.2798, 0.9625, 0.7268], ["O", 0.8774, 0.324, 0.8502], ["O", 0.6785, 0.332, 0.6376], ["Zr", 0.3142, 0.9078, 0.8198], ["O", 0.7873, 0.7338, 0.6991], ["O", 0.6346, 0.2953, 0.9619], ["O", 0.3959, 0.7004, 0.9009], ["O", 0.0215, 0.9029, 0.8595], ["O", 0.9894, 0.5398, 0.9123], ["O", 0.9137, 0.5781, 0.8609], ["Zr", 0.6965, 0.2528, 0.7697], ["O", 0.8388, 0.5066, 0.6875], ["O", 0.773, 0.0027, 0.8663], ["Mg", 0.4947, 0.3084, 0.8313], ["Mg", 0.9802, 0.6576, 0.6608], ["Zr", 0.272, 0.7757, 0.7205], ["O", 0.5054, 0.5035, 0.6362], ["O", 0.3421, 0.1766, 0.6349], ["O", 0.1821, 0.9266, 0.7921], ["Zr", 0.9845, 0.3673, 0.9382], ["O", 0.3321, 0.2008, 0.9603], ["O", 0.8262, 0.1963, 0.961], ["Zr", 0.7787, 0.4181, 0.8848], ["Zr", 0.338, 0.0106, 0.656], ["Zr", 0.9621, 0.1328, 0.6658], ["O", 0.6473, 0.8283, 0.6376], ["O", 0.3433, 0.3762, 0.9211], ["O", 0.1183, 0.312, 0.9598], ["Zr", 0.0065, 0.6865, 0.9394], ["Zr", 0.8686, 0.9159, 0.7221], ["Mg", 0.0712, 0.7675, 0.8744], ["O", 0.4142, 0.9327, 0.6884], ["O", 0.6789, 0.4909, 0.9121], ["O", 0.6848, 0.0893, 0.7958], ["O", 0.3295, 0.6676, 0.9591], ["O", 0.2173, 0.2302, 0.7544], ["O", 0.4882, 0.991, 0.6361], ["O", 0.1866, 0.8165, 0.9593], ["O", 0.6083, 0.2805, 0.8627], ["Zr", 0.7996, 0.327, 0.6674], ["Zr", 0.5986, 0.9432, 0.6691], ["O", 0.2229, 0.4944, 0.7381], ["O", 0.5354, 0.9744, 0.9076], ["Zr", 0.7189, 0.5295, 0.7207], ["O", 0.1636, 0.6531, 0.6878], ["O", 0.4905, 0.979, 0.8518], ["O", 0.9973, 0.5808, 0.7979], ["O", 0.7824, 0.9815, 0.6863], ["Zr", 0.3802, 0.3457, 0.6635], ["Zr", 0.4292, 0.5862, 0.7186], ["O", 0.9948, 0.4993, 0.6399], ["Zr", 0.1578, 0.1706, 0.9323], ["Zr", 0.2105, 0.0471, 0.7573], ["Zr", 0.7087, 0.6862, 0.9351], ["Zr", 0.164, 0.5007, 0.6636], ["O", 0.1905, 0.5007, 0.8582], ["O", 0.0769, 0.1981, 0.849], ["O", 0.4336, 0.7621, 0.7376], ["O", 0.674, 0.7652, 0.8971], ["O", 0.8113, 0.2676, 0.9087], ["O", 0.6547, 0.3246, 0.7298], ["Zr", 0.8787, 0.8999, 0.8843], ["Zr", 0.6606, 0.6755, 0.662], ["O", 0.735, 0.8918, 0.7518], ["O", 0.557, 0.5214, 0.961], ["O", 0.5278, 0.7364, 0.6861], ["O", 0.4899, 0.7104, 0.8413], ["O", 0.2559, 0.1184, 0.8974], ["Zr", 0.3001, 0.4897, 0.8926], ["O", 0.9167, 0.7714, 0.9124], ["O", 0.0948, 0.3441, 0.9053], ["O", 0.9019, 0.337, 0.762], ["O", 0.5921, 0.0639, 0.7441], ["O", 0.1806, 0.3249, 0.641], ["O", 0.9977, 0.0223, 0.6383], ["O", 0.0328, 0.1087, 0.7051], ["O", 0.3014, 0.6286, 0.6366], ["Zr", 0.5572, 0.8491, 0.8727], ["O", 0.3867, 0.4322, 0.863], ["O", 0.1632, 0.846, 0.6408], ["O", 0.8237, 0.6069, 0.7534], ["O", 0.2489, 0.8612, 0.9015], ["O", 0.9781, 0.0773, 0.9051], ["Mg", 0.4165, 0.3528, 0.7672], ["O", 0.8123, 0.1537, 0.6402], ["Zr", 0.5851, 0.9208, 0.7697], ["Zr", 0.4991, 0.347, 0.9361], ["Mg", 0.673, 0.1817, 0.833], ["O", 0.2821, 0.4232, 0.6905], ["O", 0.3873, 0.1824, 0.6862], ["Zr", 0.6445, 0.1409, 0.9376], ["O", 0.9864, 0.3238, 0.6813], ["O", 0.6891, 0.8168, 0.9599], ["O", 0.1806, 0.4971, 0.8038], ["O", 0.5465, 0.4967, 0.688], ["O", 0.1237, 0.6879, 0.7493], ["O", 0.8466, 0.6648, 0.9633], ["O", 0.8252, 0.6775, 0.6397], ["Mg", 0.1443, 0.2951, 0.7235], ["Zr", 0.3619, 0.8193, 0.933], ["O", 0.632, 0.2974, 0.8049], ["Zr", 0.9496, 0.2116, 0.8728], ["Zr", 0.0441, 0.5338, 0.8352], ["O", 0.5241, 0.1985, 0.9147], ["O", 0.4079, 0.8463, 0.7933], ["O", 0.4962, 0.9793, 0.9618], ["O", 0.0099, 0.9013, 0.7464]]}, "definitions": "The barrier for holes is the channel's valence edge less the insulator's, and that for electrons is the insulator's conduction edge less the channel's. By our own rule, the glass's valence edge passes over one filled level for every 20 anions, which in oxides usually puts it 0.2 to 0.7 eV under the highest, and with nitrogen can put it further. Its conduction edge passes over up to as many empty levels that are spread over fewer than ten atoms.", "run_times": ["r²SCAN and HSE06 on the channel's crystal (4 atoms): 11 s on 16 vCPUs (Intel Xeon).", "melt, quench and vibrations of the glass with PET-MAD, 6 runs (98 atoms): 1,348 to 2,539 s each on 4 vCPUs (AMD EPYC).", "r²SCAN relaxation of the glass in the DFT code, 6 runs (98 atoms): 128 to 372 s each on 16 vCPUs (AMD EPYC, Intel Xeon).", "levels of the glass in the DFT code, once with HSE06 and twice with dielectric-dependent PBE0, 6 runs (98 atoms): 221 to 658 s each on 16 vCPUs (AMD EPYC, Intel Xeon).", "melt and quench of the insulator on the channel with PET-MAD, 10 runs (289 atoms): 617 to 16,300 s each on 16 vCPUs (AMD EPYC, Intel Xeon).", "r²SCAN relaxation of the stack in the DFT code, 10 runs (379 atoms): 373 to 605 s each on 16 vCPUs (AMD EPYC, Intel Xeon)."]}